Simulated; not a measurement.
{"formula": "Cd5V3O(PO4)6", "space_group": "C2/c", "property": "refractive index and optical absorption", "method": {"name": "r²SCAN+U by independent particles, moved to HSE06's gap, without excitons, local fields, phonons or spin–orbit coupling", "program": "dft", "known_error": "We have no test on magnets, and in our tests on 54 other crystals with direct gaps over 1.2 eV, it missed the refractive index measured below the gap by 3% on average."}, "notes": ["In a magnet one shift for all transitions is crude, and those within an ion's own shell, which colour many such crystals, are missing.", "The onsets share the error of HSE06's gap. In our tests on seven magnetic oxides of Ti or V, HSE06's gap was 0.9 to 2.2 eV wider than the measured one.", "Coordinates of k are in the reciprocal axes of the conventional cell.", "The remaining notes are on the crystal's structure and ground state.", "In our tests on oxides, the gap in r²SCAN with a U missed measured ones by 0.5 eV on average, and was about as often too wide as too narrow.", "r²SCAN+U can choose the wrong magnetic order, or give one to a crystal that really has none."], "caution": "The crystal's structure or ground state is in some doubt; see the notes after the results.", "structure": {"cell": {"a": 16.913, "b": 4.726, "c": 24.192, "beta": 103.05}, "sites": [["Cd", "4a", 0, 0, 0], ["Cd", "8f", 0.0599, 0.4776, 0.3821], ["Cd", "8f", 0.1671, 0.4789, 0.2096], ["V", "4e", 0, 0.9414, 0.25], ["V", "8f", 0.231, 0.0077, 0.587], ["P", "8f", 0.0717, 0.0437, 0.6406], ["P", "8f", 0.1496, 0.4726, 0.0027], ["P", "8f", 0.1763, 0.0095, 0.3252], ["O", "4e", 0, 0.2799, 0.25], ["O", "8f", 0.0031, 0.1413, 0.592], ["O", "8f", 0.0628, 0.1952, 0.697], ["O", "8f", 0.0651, 0.2765, 0.1477], ["O", "8f", 0.0693, 0.375, 0.477], ["O", "8f", 0.095, 0.1561, 0.8118], ["O", "8f", 0.1338, 0.2054, 0.0358], ["O", "8f", 0.1561, 0.1401, 0.6356], ["O", "8f", 0.168, 0.2679, 0.3621], ["O", "8f", 0.1835, 0.3762, 0.951], ["O", "8f", 0.1996, 0.1105, 0.2697], ["O", "8f", 0.2107, 0.3402, 0.5422], ["O", "8f", 0.2449, 0.1885, 0.8537]], "relaxed_in": "r²SCAN+U (U = 1 eV on V)", "starting_structure": "a measured one from the Crystallography Open Database"}, "values": {"refractive_index_at_long_wavelengths": 1.77, "electronic_permittivity": 3.13, "refractive_index_at_589_nm": 1.79, "refractive_index_at_589_nm_by_polarisation": {"at 4° from c": 1.77, "nearly perpendicular to the bc plane": 1.79, "along b": 1.81}, "birefringence_at_long_wavelengths": 0.035, "birefringence_at_589_nm": 0.039, "abbe_number": 45, "onset_of_direct_absorption_at_1_per_μm_eV": 3.26, "onset_above_band_gap_eV": 0.01, "onset_of_direct_absorption_at_10_per_μm_eV": 5.16, "direct_absorption_at_589_nm_per_μm": 0, "efficiency_of_an_ideal_solar_cell_0.5_μm_thick_by_direct_absorption_percent": 0.7}, "ground_state": {"method": "r²SCAN+U", "program": "dft", "energy_above_hull_meV_per_atom": 0, "magnetic_order": "ferrimagnetic", "kind_of_order_is_decided_in_this_method": false}, "notes_on_the_results": {"notes": ["Every transition is moved up by 1.57 eV, which makes the least direct gap 3.25 eV, as in HSE06. That is also its band gap.", "The transition across r²SCAN+U's least direct gap, at a point near k = (0.22, 0.1, 0.06), is weak: its Kane energy 2|p|²/m is 0.01 eV, as a mean over polarisations. Several states lie at each end, and the Kane energy is summed over those at one end. No transition at that point up to 3.0 eV higher has a mean Kane energy of 1 eV.", "Some polarisation reaches 1 per μm at 3.25 eV, and each has done so by 4.48 eV. But they don't all reach it at once until 5.04 eV.", "Up to 10 eV, the mean ε₂, smoothed by 0.1 eV, has peaks of 0.69 at 5.3 eV and 2.7 at 8.4 eV.", "The remaining notes are on the crystal's structure and ground state.", "The magnetic order is undecided, since the lowest states are too close to rank with confidence.", "The gap depends on the order: in r²SCAN+U and on the same k-points, another state, with opposed spins and no net moment, has a gap that is 0.11 eV wider."]}, "run_times": {"this_property": ["HSE06 single point with band energies (78 atoms, 12 k-points, bands at 2 k-points, spin-polarised): 6.9 min on 32 vCPUs (Intel Xeon).", "r²SCAN+U single point with independent-particle optics (78 atoms, 64 k-points, 563 bands, k·p interpolation between the k-points, spin-polarised): 4.6 min on 16 vCPUs (AMD EPYC).", "r²SCAN+U single point with independent-particle optics (78 atoms, 64 k-points, 1 k-point for the optics, 135 empty bands, spin-polarised): 11 min on 16 vCPUs (AMD EPYC).", "Together these used 7.9 vCPU-hours."]}}